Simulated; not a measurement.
{"formula": "Sr2IrSn2", "space_group": "C2/m", "property": "Bader charges", "method": {"name": "r²SCAN, with Bader's analysis of the density", "program": "our DFT code", "known_error": "In our tests on over 100 crystals, our DFT code's and VASP's mean charges of an element differed by 0.01 e in the median, and by about 0.3 e at most, in perchlorates, where our DFT code's match a calculation with all the electrons."}, "notes": ["Sites are numbered by element in the order of the structure's list, and are given only where an element's atoms differ by 0.05 e or more.", "A Bader charge is not an oxidation state: in a salt it's usually smaller, and in an alloy it also counts how the atoms share the space.", "Our own script averages the atoms' charges, and gives any maximum of the density on a bond between two like atoms of a non-metal or metalloid to those atoms.", "Electrons between the atoms, as in an electride, count as an atom's unless the density has a maximum there.", "The values leave out spin–orbit coupling."], "values": {"mean_charges_e": {"Sr": 1.35, "Ir": -1.57, "Sn": -0.56}, "charges_of_unlike_sites_e": {"Sn1": -0.03, "Sn2": -1.1}, "mean_basin_volumes_Å3": {"Sr": 20.9, "Ir": 31.6, "Sn": 34.9}}, "structure": {"cell": {"a": 11.796, "b": 4.713, "c": 11.554, "beta": 116.97}, "sites": [["Sr", "4i", 0.0075, 0, 0.1657], ["Sr", "4i", 0.1882, 0, 0.6134], ["Ir", "4i", 0.2844, 0, 0.1611], ["Sn", "4i", 0.3172, 0, 0.94], ["Sn", "4i", 0.49, 0, 0.6252]], "relaxed_in": "r²SCAN", "starting_structure": "a calculated one from the Alexandria database"}, "ground_state": {"method": "r²SCAN", "program": "our DFT code", "energy_above_hull_meV_per_atom": 29, "magnetic_order": "none"}, "run_times": {"this_property": ["Our DFT code, r²SCAN single point with Bader charges (10 atoms, 384 k-points): 18 s on 16 vCPUs (AMD EPYC)."]}}